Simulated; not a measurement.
{"material": "amorphous Ge₃₆In₅Se₅₉", "nominal_atomic_percent": {"Ge": 36.0, "In": 5.0, "Se": 59.0}, "how_its_cells_were_made": "A learned potential (a NEP) cooled 6 melts of about 100 atoms (starting temperature 1200 K) at 0.7 K/ps, under 0.3 GPa, and another, PET-MAD, annealed them. VASP, in r²SCAN+rVV10 without spin, then relaxed each glass's atoms and volume at 0 K. The melts were cooled under a load, which was chosen to bring six trial glasses near their measured densities. So fast a quench leaves more disorder than a real glass has, and the composition may really crystallise or unmix.", "cell": "Number 3 of 6. One cell's values scatter about the glass's.", "atoms_in_the_cell": {"Ge": 36, "In": 4, "Se": 59}, "structure": {"method": "A learned potential's quench, last relaxed in r²SCAN+rVV10 by our DFT code.", "cubic_cell_side_angstrom": 14.194, "positions_angstrom": {"Ge": [[12.09, 12.06, 13.75], [11.58, 7.27, 6.98], [1.87, 11.1, 13.91], [7.09, 4.96, 3.8], [2.39, 4.86, 1.74], [14.07, 2.09, 1.89], [11.84, 11.35, 6.96], [5.42, 8.24, 6.98], [5.22, 11.08, 13.63], [0.8, 5.06, 13.88], [8.09, 9.36, 11.92], [2.02, 13.74, 9.33], [9.76, 10.75, 5.86], [11.28, 0.58, 0.81], [5.55, 11.67, 6.21], [2.97, 0.25, 6.57], [3.03, 3.89, 10.38], [10.31, 13.41, 3.7], [3.7, 8.33, 14.14], [3.9, 14.03, 3.58], [9.05, 1.41, 7.37], [10.37, 3.1, 4.58], [5.54, 11.37, 9.98], [0.79, 9.74, 7.58], [11.76, 11.49, 2.83], [9.1, 11.58, 9.14], [5.14, 0.22, 0.78], [13.28, 10.06, 4.38], [0.93, 8.35, 2.05], [12.61, 2.92, 12.51], [2.66, 6.52, 8.38], [6.63, 3.37, 13.09], [8.19, 5.71, 12.07], [7.52, 3.12, 9.63], [13.17, 5.81, 3.93], [13.61, 13.05, 10.76]], "In": [[14.19, 6.01, 10.45], [4.54, 4.47, 6.37], [11.53, 3.62, 9.08], [7.64, 8.1, 4.18]], "Se": [[7.28, 12.97, 8.95], [1.27, 4.59, 8.54], [2.29, 5.7, 12.07], [8.17, 2.78, 3.76], [2.8, 7.09, 2.68], [3.59, 10.19, 12.13], [0.9, 0.74, 7.58], [5.94, 2.21, 11.16], [12.53, 9.41, 8.23], [8.6, 12.74, 5.21], [1.14, 11.51, 9.47], [12.86, 5.58, 12.76], [2.83, 0.09, 1.45], [11.62, 1.04, 4.69], [5.73, 13.32, 12.97], [5.56, 2.57, 0.82], [13.13, 13.22, 1.49], [1.59, 0.02, 11.55], [13.6, 12.21, 5.68], [0.6, 4.09, 3.4], [1.16, 8.63, 13.89], [10.08, 3.76, 6.87], [4.22, 14.17, 8.59], [9.01, 3.73, 13.14], [13.5, 11.01, 12.25], [3.79, 1.81, 5.0], [6.07, 13.47, 2.79], [5.5, 9.49, 4.77], [13.52, 2.47, 10.19], [11.73, 2.79, 1.37], [6.56, 9.03, 10.21], [3.11, 12.38, 5.21], [6.72, 2.43, 7.56], [9.57, 1.9, 9.91], [8.08, 5.43, 9.7], [7.75, 6.51, 2.15], [3.96, 10.54, 1.37], [7.29, 6.09, 5.92], [10.0, 9.21, 4.12], [8.68, 9.71, 7.68], [0.72, 2.6, 13.68], [5.99, 5.66, 12.96], [9.21, 14.15, 1.72], [4.84, 4.43, 3.53], [11.76, 6.24, 9.35], [1.08, 10.49, 3.02], [11.04, 12.88, 8.57], [11.32, 14.12, 12.72], [10.73, 10.61, 0.79], [4.55, 5.74, 9.51], [13.8, 6.52, 6.07], [9.69, 11.02, 11.37], [9.57, 7.56, 12.46], [7.08, 9.71, 14.04], [10.93, 5.18, 3.56], [1.42, 8.21, 9.58], [12.96, 7.42, 2.19], [3.22, 7.25, 6.23], [4.28, 10.45, 7.94]]}}, "density": {"method": "The volume that VASP's r²SCAN+rVV10 gave after the learned potential's quench.", "known_error": "It was about 4% under the measured density in 32 chalcogenide glasses and films.", "g_per_cm3": 4.49}, "thermal_conductivity": {"method": "Calculated by the harmonic theory of Allen and Feldman, in r²SCAN+rVV10 without spin, by our plane-wave PAW DFT code. That relaxed the cell's atoms again at its volume, to 0.003 eV/Å, and found its force constants by perturbation theory, at 300 eV and Γ. They were interpolated to 4×4×4 wavevectors, with the long-ranged forces of the Born charges. A mode's diffusivity sums its couplings to the others by the heat flux, and we gave that sum's delta function a Gaussian's standard deviation of 0.42 meV, which is four spacings of the lower half of the modes. The modes have Bose–Einstein statistics, and the structure is frozen at every temperature. Anharmonicity, the long free paths of sound waves, any electrons' heat and a film's interfaces are left out.", "known_error": "It usually reads low, and it failed its check on changes. For about 35 chalcogenide glasses and films at room temperature, it gave a median of about 0.75 of the measured value, and 0.6 to 1.15 for eight in ten. Most bulk selenides read about 0.7, as did Ge₂Sb₂Te₅, the best-measured film, while one laboratory's films and two Te-rich glasses mostly read high. It followed the changes among bulk Ge–Ga–Se glasses, but among like tellurides it did worse than assuming none. Other temperatures are unchecked, and many such glasses soften or crystallise below 600 K.", "at_300_k_w_per_m_k": 0.168, "along_x_y_and_z_at_300_k_w_per_m_k": [0.144, 0.166, 0.194], "by_temperature_w_per_m_k": {"100 K": 0.149, "150 K": 0.16, "200 K": 0.164, "250 K": 0.167, "300 K": 0.168, "400 K": 0.169, "500 K": 0.17, "600 K": 0.17}}, "dielectric_response": {"method": "Perturbation theory in r²SCAN+rVV10 by our DFT code, on one shifted k-point, with the ions' part from the harmonic modes at Γ. One soft mode can dominate that part in a cell.", "known_error": "These weren't checked against measurements, and defect levels in a quenched cell's gap can inflate them. In 99 chalcogenide cells the electronic constant was a median 6% above that of a method in VASP, and the static one 9%. In this cell, the program warned that the k-points may be too few for this response.", "electronic_dielectric_constant": 8.07, "static_dielectric_constant": 14.2, "mean_born_charges_e": {"Ge": 2.26, "In": 2.66, "Se": -1.56}}, "run_times": ["r²SCAN+rVV10 relaxation, perturbation theory with a field and Allen–Feldman sums in our DFT code (99 atoms): 1,000 s on 16 vCPUs (AMD EPYC)."]}